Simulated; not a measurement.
{"formula": "Ba3AgTa2O9", "space_group": "C2/m", "property": "band gap", "method": {"name": "HSE06, without phonons or spin–orbit coupling, but for the values that name the coupling", "program": "dft", "known_error": "We have no test on such magnets, and in our tests on 44 magnetic insulators of 3d metals HSE06 missed the measured gap by 0.7 eV on average."}, "notes": ["Whether the gap is direct is judged in the zone of the magnetic cell, which is twice as large as the crystal's primitive cell and folds its bands.", "That is with the moments along c, and is only an estimate, since a magnet's band edges may be other states in the two methods.", "The remaining notes are on the crystal's structure and ground state.", "r²SCAN can choose the wrong magnetic order, or give one to a crystal that really has none."], "values": {"band_gap_eV": 1.87, "gap_type": "indirect", "least_direct_gap_eV": 2.03, "band_gap_with_spin_orbit_eV": 1.87, "sizes_of_the_largest_moments_within_atomic_spheres_μB": {"Ag": 0.54, "O": 0.12}}, "structure": {"cell": {"a": 10.081, "b": 5.922, "c": 7.281, "beta": 92.61}, "sites": [["Ag", "2a", 0, 0, 0], ["Ba", "2c", 0, 0, 0.5], ["Ba", "4i", 0.3351, 0, 0.8398], ["Ta", "4i", 0.3296, 0, 0.3326], ["O", "2d", 0, 0.5, 0.5], ["O", "4f", 0.25, 0.25, 0.5], ["O", "4i", 0.1622, 0, 0.1908], ["O", "8j", 0.0992, 0.2676, 0.8145]], "relaxed_in": "r²SCAN", "starting_structure": "a calculated one from the Alexandria database"}, "ground_state": {"method": "r²SCAN", "program": "dft", "energy_above_hull_meV_per_atom": 22, "band_gap_eV": 0.53, "band_gap_with_spin_orbit_eV": 0.53, "magnetic_order": "antiferromagnetic"}, "notes_on_the_results": {"notes": ["Spin–orbit coupling doesn't change the gap in r²SCAN on this structure, and so is taken not to change HSE06's.", "The remaining notes are on the crystal's structure and ground state.", "The crystal's relaxation began in space group P-3m1 with 15 atoms in the primitive cell, and didn't keep that symmetry."]}, "run_times": {"this_property": ["HSE06 single point with band energies (30 atoms, 24 k-points, bands at 8 k-points, spin-polarised): 91 s on 16 vCPUs (AMD EPYC)."]}}